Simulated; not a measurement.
{"formula": "TiCuSn", "space_group": "P6_3mc", "property": "plasma frequency and Fermi velocity", "method": {"name": "r²SCAN", "program": "The DFT code and BoltzTraP2 26.3.1", "known_error": "In our tests on 28 metals, its plasma frequencies missed the measured ones by 13% in the median and were mostly too high, most of all in the magnets Fe and FeSn, at 1.7 and 2.6 times the measured."}, "notes": ["BoltzTraP2 interpolated the bands from 2970 irreducible k-points. The sums over the Fermi surface are at 300 K, without spin–orbit coupling, averaged over magnetic domains. The plasma frequency is Drude's, unscreened. All electrons are taken to have one mean free path λ, which isn't calculated. Correlations that make electrons heavier are left out.", "These are the figures of the magnetic order that is given, and can change much with that order."], "caution": "Some of these results are doubtful; see the notes after them.", "values": {"plasma_frequency_eV": 1.76, "rms_fermi_velocity_1e5_m_per_s": 2.31, "resistivity_times_mean_free_path_1e-16_ohm_m2": 39.7, "lowest_plasma_frequency_eV": 1.23, "highest_plasma_frequency_eV": 2.5, "resistivity_times_mean_free_path_along_best_axis_1e-16_ohm_m2": 20.8, "resistivity_times_mean_free_path_along_worst_axis_1e-16_ohm_m2": 73.0}, "structure": {"cell": {"a": 4.367, "c": 6.1}, "sites": [["Ti", "2a", 0, 0, 0], ["Cu", "2b", "1/3", "2/3", 0.2004], ["Sn", "2b", "1/3", "2/3", 0.7567]], "relaxed_in": "r²SCAN", "starting_structure": "a calculated one from the Materials Project"}, "ground_state": {"method": "r²SCAN", "program": "dft", "energy_above_hull_meV_per_atom": 8, "magnetic_order": "antiferromagnetic", "kind_of_order_is_decided_in_this_method": false}, "notes_on_the_results": {"notes": ["The plasma frequency is 1.23 eV in the ab plane and 2.50 along c, with a root mean square of 1.76.", "The resistivity times λ is 73.0 × 10⁻¹⁶ Ω m² in the ab plane and 20.8 along c, with a harmonic mean of 39.7.", "These figures aren't quite converged: between the two densest k-meshes that were used, the lowest, the middle and the highest plasma frequency differ by 0.01, 0.00 and 0.14 eV, and their root mean square by 4%.", "A check of the slopes at some points suggests that the interpolation makes the plasma frequency about 6% too low.", "The remaining notes are on the crystal's structure and ground state.", "The magnetic order is undecided, since the lowest states are too close to rank with confidence. Only some starts reach its moments, and DFT often gives such a metal moments that the real one lacks, so this one's may not be real."]}, "run_times": {"this_property": ["r²SCAN single point with band energies, 16 runs (12 atoms, 576 k-points, spin-polarised): from 88 s (bands at 320 k-points) to 4.1 min (bands at 495 k-points) on 16 vCPUs, summing to 42 min.", "BoltzTraP2, band interpolation and Boltzmann transport, 5 runs (12 atoms, 14 bands): from 4 s (75 irreducible k-points) to 67 s (2,970 irreducible k-points) on 4 vCPUs (AMD EPYC), summing to 92 s.", "Together these used 11 vCPU-hours."]}}